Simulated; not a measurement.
{"property": "core-level binding energies and their shifts (XPS)", "surface": "bare W(110)", "species": "Hacac (acetylacetone (enol)), adsorbed whole. 2 of its O are each bonded to 1 W of the surface; 4 of its C are each bonded to 1 W of the surface; 1 of its C is bonded to 2 W of the surface; 2 of its H are each bonded to 1 W of the surface.", "structure_from": "r²SCAN+rVV10 in our DFT code relaxed it, after a search with a learned potential. It's the lowest structure found in which the adsorbate stays whole, and its reactions, which may lead lower, weren't searched for. In that functional it lies at -3.12 eV from the clean slab and the free adsorbate.", "series": ["Core levels after adsorption of the β-diketones on bare W(110), changing the end groups", "Core levels after adsorption of Hacac on the close-packed faces of bare metals, changing the metal", "Core levels after adsorption of Hacac on the metals, nitrides and oxides that meet in selective deposition, changing the surface"], "slab": "The slab was cut from the bulk crystal, with 4 atomic layers. The lowest 2 are held at the bulk's places. Here its cell has 64 W, 5 C, 2 O and 8 H in all, on 1.13 nm², which makes 0.88 of the added species per nm².", "definition": "A binding energy is the energy that takes one electron out of that atom's core shell, with the other electrons relaxed and the nuclei held, as in the main line of an X-ray photoelectron spectrum (XPS). It counts from the Fermi level. For a shift from a gas, the clean face's work function is added. A shift is this line less the other, so that a positive one is a higher binding energy. Its initial-state part is the change in the depth of the shell's Kohn–Sham level without a hole, and its final-state part is the rest, which is negative where the hole is better screened. Satellites, multiplets and vibrations are left out.", "method": "Plane-wave PAW DFT in VASP 6.6.1, in r²SCAN, RPBE and PBEsol, all on that one structure, with a cutoff of 450 eV, real-space projectors, Gaussian smearing of 0.15 eV, a Γ-centred 3×3 mesh, and the Coulomb kernel cut off across the vacuum. The PAW files are W_sv_GW, C, O and H. Each energy is the difference of two self-consistent total energies, with and without the hole (ΔSCF). The hole is spherical and has no spin, and the rest of the core is frozen. The runs have no spin. The electron goes to the Fermi level. Our own classical correction, for a charge and its mirror image with the calculated dipole, takes out the repulsion of the hole's periodic images. Charges are Bader's, from critic2, and count the hole's own. They're only a rough guide to a shift, since a hole makes its atom's basin swell, and the border between two atoms of one element moves easily. So a species' gain of Bader electrons overstates what the hole draws from the slab, most of all where its atom is bonded to the surface. A bond here is a distance within about 0.4 Å of the sum of two covalent radii.", "scale": "The calculation gives only differences, so each functional is made to match one measured line of each element, which no shift depends on: O 1s at 539.9 eV in H2O gas (as given by Ozaki et al., 2016); C 1s at 290.84 eV in CH4 gas (as given by Wang and Chong, 2025); W 4f7/2 at 31.4 eV from the Fermi level in tungsten (as given by the X-Ray Data Booklet).", "known_errors": "Our lab check was on faces of metals, clean and with atoms or small molecules. r²SCAN missed 19 measured shifts of the substrate's own top atoms by 0.07 eV on average, or 20% of their mean size (RPBE by 0.06 eV and PBEsol by 0.06 eV), and by 0.1 at most, and had the right sign in 15 of the 15 of 0.2 eV or more. It missed 34 binding energies by 0.20 eV on average, or 0.05% (RPBE by 0.26 eV and PBEsol by 0.27 eV), and by 0.7 at most. In a change of those from one species or surface to another it missed by 0.29 eV, or 23% of the changes' mean size. That met our own marks. It had no case like this one, with such a species on this sort of substrate, so these values' errors may be larger. On the molecules by which we chose the PAW files, r²SCAN's shifts differed on average from those of all-electron PySCF, whose whole core relaxes, by 0.03 eV for O (2%; 8 molecules; 0.05 eV in the final-state part alone), 0.05 eV for C (1%; 10 molecules; 0.03 eV in the final-state part alone) and 0.07 eV for W (1%; 4 molecules; 0.03 eV in the final-state part alone). In tests on Al, Cu or Ru, a line moved by 0.02 eV on average and 0.07 at most with the holes twice as far apart, at the same coverage (6 holes, in PBEsol); by 0.01 eV on average and 0.02 at most with a finer k-mesh (6 holes, in PBEsol); by 0.04 eV on average and 0.14 at most with a cutoff of 600 eV and exact projectors (6 holes, in r²SCAN). At the top of a tall species the holes' distance moved one by 0.11 eV. No thicker slab of a metal was tested. No shift of a surface species from a free molecule was checked against measurements, and such a one also has the error of the face's vacuum level. The lines are for this coverage, and include the field of the species in the other cells. In three PBEsol tests outside metals, a quarter of the coverage moved a line by 0.14 to 0.37 eV, or 14 to 27% of the species' change to the vacuum level. A line also depends on its structure: bonds 0.02 Å shorter moved one molecule's Hf 4f by 0.22 eV.", "substrate": {"about": "Its own lines are of a hole in a supercell of 64 atoms of the bulk crystal, at the slab's calculated lattice. The scales' crystals have lattices of their own, so even a pure metal's line can differ a little from the one that sets its scale.", "binding_energy_eV": {"W 4f7/2": {"r²SCAN": 31.39, "RPBE": 31.39, "PBEsol": 31.39}}, "clean_face's_work_function_eV": {"r²SCAN": 4.92, "RPBE": 4.68, "PBEsol": 4.92}, "work_function_with_the_species_in_r²SCAN_eV": 3.86}, "lines": [{"line": "O 1s", "atom": "O1", "which_is": "O in Hacac, bonded to C, and to W of the surface", "atoms_like_it_with_itself": 1, "bond_lengths_ang": {"C": [1.39], "surface W": [2.01]}, "hydrogen_bonds": ["accepted from O, 1.65 Å from the H"], "height_over_the_clean_face's_outermost_heavy_atom_ang": 2.1, "binding_energy_eV": {"r²SCAN": 531.2, "RPBE": 531.24, "PBEsol": 531.42}, "shifts": [{"from": "free Hacac's O bonded to C", "eV": {"RPBE": -1.21, "PBEsol": -1.0}, "initial-state_part_in_r²SCAN_eV": 1.86, "final-state_part_in_r²SCAN_eV": -2.95}], "in_r²SCAN": {"bader_charge_without_and_with_the_hole_e": [-1.16, -0.74], "species'_gain_of_bader_electrons_with_the_hole": 0.69, "correction_for_the_hole's_images_already_included_eV": 0.0}}, {"line": "C 1s", "atom": "C2", "which_is": "C in Hacac, bonded to O and 2 C, and to 2 W of the surface", "atoms_like_it_with_itself": 1, "bond_lengths_ang": {"O": [1.46], "C": [1.47, 1.5], "surface W": [2.38, 2.53]}, "height_over_the_clean_face's_outermost_heavy_atom_ang": 2.0, "binding_energy_eV": {"r²SCAN": 286.27, "RPBE": 286.26, "PBEsol": 286.41}, "shifts": [{"from": "free Hacac's C bonded to O and 2 C (the one at 292.87 eV in r²SCAN, 1.31, 1.38 and 1.49 Å from its heavy neighbours)", "eV": {"r²SCAN": -1.69, "RPBE": -1.71, "PBEsol": -1.54}, "initial-state_part_in_r²SCAN_eV": 1.37, "final-state_part_in_r²SCAN_eV": -3.06}], "in_r²SCAN": {"bader_charge_without_and_with_the_hole_e": [0.1, -0.72], "species'_gain_of_bader_electrons_with_the_hole": 0.78, "correction_for_the_hole's_images_already_included_eV": 0.0}}, {"line": "O 1s", "atom": "O3", "which_is": "O in Hacac, bonded to H and C, and to W of the surface", "atoms_like_it_with_itself": 1, "bond_lengths_ang": {"H": [1.0], "C": [1.46], "surface W": [2.19]}, "hydrogen_bonds": ["donated to O, 1.65 Å from the H"], "height_over_the_clean_face's_outermost_heavy_atom_ang": 2.2, "binding_energy_eV": {"r²SCAN": 532.81, "RPBE": 532.81, "PBEsol": 532.91}, "shifts": [{"from": "free Hacac's O bonded to H and C", "eV": {"r²SCAN": -0.96, "RPBE": -1.08, "PBEsol": -0.89}, "initial-state_part_in_r²SCAN_eV": 1.85, "final-state_part_in_r²SCAN_eV": -2.81}], "in_r²SCAN": {"bader_charge_without_and_with_the_hole_e": [-1.19, null], "species'_gain_of_bader_electrons_with_the_hole": 0.68, "correction_for_the_hole's_images_already_included_eV": -0.01}}, {"line": "C 1s", "atom": "C4", "which_is": "C in Hacac, bonded to O and 2 C, and to W of the surface", "atoms_like_it_with_itself": 1, "bond_lengths_ang": {"O": [1.39], "C": [1.44, 1.5], "surface W": [2.42]}, "height_over_the_clean_face's_outermost_heavy_atom_ang": 2.1, "binding_energy_eV": {"r²SCAN": 285.99, "RPBE": 285.96, "PBEsol": 286.12}, "shifts": [{"from": "free Hacac's C bonded to O and 2 C (the one at 292.87 eV in r²SCAN, 1.25, 1.43 and 1.50 Å from its heavy neighbours)", "eV": {"r²SCAN": -1.96, "RPBE": -1.98, "PBEsol": -1.81}, "initial-state_part_in_r²SCAN_eV": 1.33, "final-state_part_in_r²SCAN_eV": -3.29}], "in_r²SCAN": {"bader_charge_without_and_with_the_hole_e": [0.31, -0.68], "species'_gain_of_bader_electrons_with_the_hole": 0.82, "correction_for_the_hole's_images_already_included_eV": 0.0}}, {"line": "C 1s", "atom": "C5", "which_is": "C in Hacac, bonded to H and 2 C, and to W of the surface", "atoms_like_it_with_itself": 1, "bond_lengths_ang": {"H": [1.08], "C": [1.44, 1.47], "surface W": [2.2]}, "height_over_the_clean_face's_outermost_heavy_atom_ang": 2.3, "binding_energy_eV": {"r²SCAN": 284.08, "RPBE": 284.11, "PBEsol": 284.23}, "shifts": [{"from": "free Hacac's C bonded to H and 2 C", "eV": {"r²SCAN": -1.14, "RPBE": -1.26, "PBEsol": -1.1}, "initial-state_part_in_r²SCAN_eV": 1.77, "final-state_part_in_r²SCAN_eV": -2.91}], "in_r²SCAN": {"bader_charge_without_and_with_the_hole_e": [-0.24, -1.27], "species'_gain_of_bader_electrons_with_the_hole": 0.83, "correction_for_the_hole's_images_already_included_eV": 0.0}}, {"line": "C 1s", "atom": "C6", "which_is": "C in Hacac, bonded to 3 H and C, and to W of the surface", "atoms_like_it_with_itself": 2, "bond_lengths_ang": {"H": [1.14], "C": [1.5], "surface W": [2.71]}, "height_over_the_clean_face's_outermost_heavy_atom_ang": 2.7, "binding_energy_eV": {"r²SCAN": 284.97, "RPBE": 284.97, "PBEsol": 284.97}, "shifts": [{"from": "free Hacac's C bonded to 3 H and C (the one at 290.88 eV in r²SCAN, 1.50 Å from its heavy neighbour)", "eV": {"r²SCAN": -1.0, "RPBE": -1.14, "PBEsol": -1.0}, "initial-state_part_in_r²SCAN_eV": 1.81, "final-state_part_in_r²SCAN_eV": -2.81}], "in_r²SCAN": {"bader_charge_without_and_with_the_hole_e": [-0.03, -1.11], "species'_gain_of_bader_electrons_with_the_hole": 0.62, "range_of_the_like_atoms'_initial-state_shifts_from_this_one_eV": [0.0, 0.24], "correction_for_the_hole's_images_already_included_eV": -0.02}}, {"line": "W 4f7/2", "atom": "W7", "which_is": "surface W bonded to 10 W, and to 3 C of the species", "atoms_like_it_with_itself": 1, "bond_lengths_ang": {"W": "2.71 to 3.26", "species C": [2.2, 2.42, 2.53]}, "height_over_the_clean_face's_outermost_heavy_atom_ang": 0.1, "binding_energy_eV": {"r²SCAN": 31.28, "RPBE": 31.28, "PBEsol": 31.29}, "shifts": [{"from": "the substrate's own line", "eV": {"r²SCAN": -0.12, "RPBE": -0.11, "PBEsol": -0.11}, "initial-state_part_in_r²SCAN_eV": -0.02, "final-state_part_in_r²SCAN_eV": -0.1}], "in_r²SCAN": {"bader_charge_without_and_with_the_hole_e": [0.33, -0.25], "correction_for_the_hole's_images_already_included_eV": 0.0}}, {"line": "W 4f7/2", "atom": "W8", "which_is": "surface W bonded to H and 10 W, and to 2 C of the species", "atoms_like_it_with_itself": 1, "bond_lengths_ang": {"H": [2.03], "W": "2.72 to 3.19", "species C": [2.38, 2.54]}, "height_over_the_clean_face's_outermost_heavy_atom_ang": 0.1, "binding_energy_eV": {"r²SCAN": 31.29, "RPBE": 31.3, "PBEsol": 31.31}, "shifts": [{"from": "the substrate's own line", "eV": {"r²SCAN": -0.1, "RPBE": -0.09, "PBEsol": -0.08}, "initial-state_part_in_r²SCAN_eV": 0.0, "final-state_part_in_r²SCAN_eV": -0.1}], "in_r²SCAN": {"bader_charge_without_and_with_the_hole_e": [0.19, -0.39], "correction_for_the_hole's_images_already_included_eV": 0.0}}, {"line": "W 4f7/2", "atom": "W9", "which_is": "surface W bonded to H and 10 W, and to C of the species", "atoms_like_it_with_itself": 1, "bond_lengths_ang": {"H": [2.1], "W": "2.70 to 3.17", "species C": [2.71]}, "height_over_the_clean_face's_outermost_heavy_atom_ang": 0.0, "binding_energy_eV": {"r²SCAN": 31.28, "RPBE": 31.29, "PBEsol": 31.3}, "shifts": [{"from": "the substrate's own line", "eV": {"r²SCAN": -0.11, "RPBE": -0.11, "PBEsol": -0.1}, "initial-state_part_in_r²SCAN_eV": 0.04, "final-state_part_in_r²SCAN_eV": -0.15}], "in_r²SCAN": {"bader_charge_without_and_with_the_hole_e": [0.08, -0.5], "correction_for_the_hole's_images_already_included_eV": 0.0}}, {"line": "W 4f7/2", "atom": "W10", "which_is": "surface W bonded to 10 W, and to O of the species", "atoms_like_it_with_itself": 2, "bond_lengths_ang": {"W": "2.72 to 3.26", "species O": [2.19]}, "height_over_the_clean_face's_outermost_heavy_atom_ang": 0.1, "binding_energy_eV": {"r²SCAN": 31.41, "RPBE": 31.41, "PBEsol": 31.41}, "shifts": [{"from": "the substrate's own line", "eV": {"r²SCAN": 0.02, "RPBE": 0.01, "PBEsol": 0.02}, "initial-state_part_in_r²SCAN_eV": 0.19, "final-state_part_in_r²SCAN_eV": -0.17}], "in_r²SCAN": {"bader_charge_without_and_with_the_hole_e": [0.28, -0.29], "range_of_the_like_atoms'_initial-state_shifts_from_this_one_eV": [0.0, 0.11], "correction_for_the_hole's_images_already_included_eV": 0.0}}], "agreement_of_the_functionals": {"shifts_whose_sign_they_agree_on": 7, "shifts_whose_sign_they_disagree_on": 0, "other_shifts_within_0.1_eV_of_zero_in_one_or_more": 3, "their_mean_span": "0.11 eV, or 13% of the shifts' mean size"}, "clean_face's_top_atoms'_binding_energies_in_r²SCAN_eV": ["W bonded to 10 W, 0.0 Å deep: 31.16", "W bonded to 14 W, 2.2 Å deep: 31.40"], "structure": {"about": "In Å, with z along the outward normal. The atoms with lines are numbered, and the rest of the species and the slab's nearest atoms follow.", "cell_ang": [[10.951, 0.0, 0.0], [-3.65, 10.325, 0.0], [0.0, 0.0, 21.0]], "atoms": ["O1 0.00 0.00 0.00", "C2 -2.29 1.77 -0.14", "O3 -0.96 2.36 0.08", "C4 -1.28 -0.55 -0.04", "C5 -2.39 0.34 0.17", "C6 -1.38 -1.92 0.57", "W7 -2.52 0.08 -2.02", "W8 -3.38 2.69 -2.05", "W9 -1.55 -2.47 -2.08", "W10 -0.61 2.72 -2.05", "C -3.34 2.64 0.49", "H -0.66 -1.99 1.40", "H -1.04 -2.80 -0.06", "H -2.38 -2.14 0.93", "H -3.21 0.01 0.78", "H -3.97 3.30 -0.20", "H -4.09 2.05 1.02", "H -2.87 3.37 1.14", "H -0.37 1.58 0.31", "W 0.32 0.08 -1.99", "W -0.66 -1.16 -4.26", "W -2.46 -3.76 -4.28", "W -5.23 0.10 -2.13", "W -4.28 1.40 -4.28", "W 2.11 2.71 -2.14", "W -1.54 1.41 -4.25", "W 0.28 4.00 -4.29", "W -1.54 5.29 -2.14", "W -3.38 -1.19 -4.29", "W -2.45 3.98 -4.28", "W -0.63 -5.05 -2.16", "W -4.31 -2.47 -2.14", "W -6.13 2.69 -2.14", "W 1.22 -2.49 -2.15", "W 1.19 5.28 -2.12", "W 0.27 -3.75 -4.29", "W 1.18 1.42 -4.28", "W -5.19 3.98 -4.29", "W -3.37 -5.05 -2.12"]}, "run_times": ["the ground state of a slab in VASP, in PBEsol and then RPBE and then r²SCAN (79 atoms): 4,949 s on 16 vCPUs (Intel Xeon).", "a core hole of a slab in VASP, in PBEsol and then RPBE and then r²SCAN, 10 runs (79 atoms): 4,508 to 10,544 s each on 16 vCPUs (AMD EPYC, Intel Xeon)."]}